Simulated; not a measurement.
{"formula": "ErCo4B", "space_group": "P6/mmm", "property": "magnetic ground state among collinear orders", "method": {"name": "r²SCAN", "program": "our DFT code", "known_error": "On metals of V to Ni other than oxides and halides in our tests, it told rightly whether a magnet has a net moment or is an antiferromagnet in 82 of 96, made strong magnets' net moments 14% too large on average, and gave moments to 13 of 22 that have no magnetic order. Its competing phases and elements may have used one too. Put on one zero, their energies agreed within 0.13 meV per atom in nine of ten, but about one magnetic run in fifty ended in another state."}, "notes": ["The moments are spins alone, and a site's is that within a sphere whose radius is about 0.4 of its atom's shortest bond.", "A label such as Er1 counts that element's sites, in the structure's order.", "Moments that are too large can reverse the polarisation's sign, as they do in iron.", "Er is calculated as trivalent, with its 4f electrons held in the core, so their moment and levels are left out. Its PAW file is pslibrary's, regenerated with an added f projector that was set by agreement with VASP.", "r²SCAN puts the magnetic metals Cr, Fe and Co too low in energy beside many of their compounds, so one that has been made can seem unstable, most of all where that element is among its competing phases.", "In our tests r²SCAN made most magnetic metals' net moments too large, a few by over half. A weak moment can be several times too large, and even a large one may not be real."], "caution": "Some of these results are doubtful; see the notes after them.", "values": {"magnetic_order_without_4f_moments": "ferromagnetic", "kind_of_order_is_decided_in_this_method": false, "net_moment_without_4f_moments_μB_per_formula_unit": 4.5, "magnetisation_without_4f_moments_T": 0.72, "site_moments_without_4f_moments_μB": {"Er1": -0.17, "Er2": -0.17, "Co1": 1.91, "Co2": [1.31, 1.05], "B": -0.07}, "spin_polarisation_at_fermi_level_percent_without_4f_moments": -30, "list_of_orders": [{"order": "parallel spins with another filling of the orbitals", "energy_meV_per_magnetic_atom": -6.4}, {"order": "spins opposed in none of the Co1–Co2 pairs at 2.40 Å, none of the Co2–Co2 pairs at 2.49 Å and half at 2.91 Å", "energy_meV_per_magnetic_atom": -0.1}, {"order": "parallel spins", "energy_meV_per_magnetic_atom": 0}]}, "structure": {"cell": {"a": 4.982, "c": 6.748}, "sites": [["Er", "1a", 0, 0, 0], ["Er", "1b", 0, 0, 0.5], ["Co", "2c", "1/3", "2/3", 0], ["Co", "6i", 0.5, 0, 0.2857], ["B", "2d", "1/3", "2/3", 0.5]], "relaxed_in": "r²SCAN", "starting_structure": "a calculated one from the Materials Project"}, "ground_state": {"method": "r²SCAN", "program": "our DFT code", "energy_above_hull_meV_per_atom": 46}, "repeats": [{"of": "relaxation and ground state", "report": ["VASP relaxed ErCo₄B again in r²SCAN, from our DFT code's structure but with its own starting spins, with VASP's own PAW files and energies of the elements. Our DFT code's values are in brackets.", "It has space group P6/mmm, with a = 4.976 Å (4.982 Å), c = 6.768 Å (6.748 Å), and no atom shifted by more than 0.007 Å within the cell.", "Formation energy: −0.241 eV per atom (−0.251).", "Volume: 12.09 Å³ per atom (12.09).", "Gap: 0.00 eV (0.00).", "Net moment: 4.89 μB per formula unit (4.50).", "Largest site moment: 1.97 μB (1.91).", "Magnetism: undecided, since the lowest states are too close to rank with confidence. One has opposed spins and no net moment, and the results here are for another, which is ferromagnetic, with a net moment of 4.89 μB per formula unit (μ₀M = 0.786 T). The moments within atomic spheres, whose radii are about 0.4 of each atom's shortest bond and so grow with it, are Er1 −0.18, Er2 −0.19, Co1 1.97, Co2 1.24, B −0.07 μB. Er's 4f moment is left out, since its 4f electrons are held in the core.", "This is the lowest state found from 26 collinear starts. On the structure relaxed from parallel spins, rougher runs with fewer k-points give the states these energies in meV per Co, by the share of pairs that are opposed: parallel with another filling of the orbitals, −7.0; parallel, −4.5; none of Co1–Co2 at 2.40 Å, none of Co2–Co2 at 2.49 Å and all at 2.90 Å, +4.6. With each relaxed and with the full k-points, the best other state lies 2.0 meV per Co higher. The list leaves out further states, from +71 up.", "VASP holds the 4f electrons of Er in the core too. The f projector that our DFT code uses there was set by agreement with VASP, so this repeat isn't wholly independent."], "run_times": {"this_calculation": ["VASP, r²SCAN single point, 7 runs (12 atoms, light settings): from 5.6 min (48 k-points, spin-polarised) to 2.9 h (294 k-points, spin-polarised) on 4 vCPUs (AMD EPYC), summing to 6.3 h.", "VASP, r²SCAN single point, 23 runs (spin-polarised): from 6.2 min (12 atoms, 384 k-points) to 2.4 h (24 atoms, 192 k-points) on 16 vCPUs, summing to 19 h.", "The learned potential PET-OMat, finite-difference Hessian to precondition DFT's relaxation, 5 runs: from 11 s to 12 s (both of those: 12 atoms) on 4 vCPUs (AMD EPYC), summing to 57 s.", "VASP, r²SCAN relaxation, 5 runs (spin-polarised): from 8.9 min (12 atoms, 180 k-points, 1 step) to 3.1 h (24 atoms, 108 k-points, 4 steps) on 16 vCPUs (AMD EPYC), summing to 4.1 h.", "VASP, r²SCAN single point with band energies (12 atoms, 384 k-points, bands at 100 k-points, spin-polarised): 20 min on 16 vCPUs (Intel Xeon).", "Together these used 400 vCPU-hours."]}}], "notes_on_the_results": {"notes": ["By their coarse meshes of k-points, the list's energies can be several meV off.", "The polarisation is averaged over about 0.1 eV, and is negative since it favours the minority spin.", "The magnetic order is undecided, since no other order was obtained on this structure. The values are for the one that reached it.", "This is the lowest state found from 27 collinear starts. The list's distances and energies, per Co, are from rougher runs with fewer k-points, on the structure to which parallel spins first relaxed. The lowest of them is this state. The list leaves out further states, from +3.4 up.", "Parallel spins gain 10.3 meV per Co by a distortion that changes the crystal's symmetry, to which an opposed start led. No other order was obtained there, so none is compared with it.", "A distortion to a lower symmetry strains the crystal by up to 1.3% and shifts atoms by up to 0.03 Å, which is averaged out in the structure that is given."]}}